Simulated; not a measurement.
{"material": "amorphous SiO₂/largely crystalline HfO₂ with an oxide layer of 75% Ra and 25% Ta", "family": "dipole layers between amorphous silica and largely crystalline hafnia", "design": {"dopant": "Ra", "codopant": "Ta", "share": 25}, "added_cations_1e14_per_cm2": {"Ra": 5.44, "Ta": 1.81}, "method": "Learned potentials made this structure. NEP89 quenched the two films, and PET-MAD relaxed them, and then, with every mass set to 25 u, melted the middle of the stack at 5000 K, held it at 3200 K for 4.5 ps, cooled it to 1400 K in 9 ps and then to 100 K, and relaxed it. r²SCAN at 500 eV (PAW, Γ point, dipole correction) then relaxed it for up to 12 steps, towards 0.12 eV/Å. Atoms tagged 0 stayed where the potentials put them, and those tagged 2 moved as one body. The undoped stacks' and crystalline oxides' values were calculated beforehand in the DFT code, with the same PAW files. A threshold shift is the vacuum step of a blank, which is the same stack with a layer of HfO₂, less this stack's.", "check_against_measurements": "This method missed its check: for six elements, differences between mean shifts were 0.32 V off, where 0.25 was allowed and predicting no change gives 0.44. That supports a large change's direction, and not its size. The other quantities are unchecked. No measured shift was compared for Ra.", "limits": "There is no silicon channel, gate metal or fixed charge, and the layer was put at the interface by hand. The potentials have no explicit long-range electrostatics. PET-MAD's energies favour large dipoles more than r²SCAN's do, so it probably exaggerates differences between layers. The slab's free faces can set its gap. The melt's height is fixed by an assumed volume for each oxide, which the added thickness mostly repeats.", "note": "This is one small glass. Its step scatters from glass to glass by 0.6 to 1.2 V, depending on the layer, so only the mean of many is a prediction. A state's shares are as the DFT code divides it among the atoms, and another division would give other shares.", "zero_of_the_shifts": "The blank only adds HfO₂ to HfO₂, which should shift nothing, yet its vacuum step lies 0.26 ± 0.05 V from that of the stack with no layer, for an unknown cause. So the zero of these shifts is unsure by about that much, and those from the blank were mostly more negative than the measured ones.", "threshold_shift_of_all_cells_V": {"mean": -0.951, "standard_error": 0.089, "cells": 128, "mean_from_the_stack_with_no_layer": -0.686}, "r2SCAN": {"vacuum_step_hafnia_less_silica_eV": -0.053, "slab_gap_eV": 3.726, "highest_filled_state_shares": {"Si": 0.0, "O": 0.95, "Hf": 0.04, "Ra": 0.0, "Ta": 0.0}, "lowest_empty_state_shares": {"Si": 0.12, "O": 0.67, "Hf": 0.02, "Ra": 0.15, "Ta": 0.04}, "threshold_shift_V": -1.455, "largest_force_left_eV_per_angstrom": 0.093, "dopants": {"Ra": {"effective_coordination_number": 5.63, "oxygen_bond_angstrom": 2.774, "share_of_its_oxygens_on_Si": 0.5, "share_of_its_oxygens_on_Hf": 0.53}, "Ta": {"effective_coordination_number": 4.05, "oxygen_bond_angstrom": 1.872, "share_of_its_oxygens_on_Si": 0.38, "share_of_its_oxygens_on_Hf": 0.12}}, "Si_O_Si_bridges": 42, "oxygens_on_one_Si": 12, "O_O_bonds": 0}, "structure_from_the_learned_potentials": {"cell_angstrom": [10.5, 10.5, 30.0], "elements": "Si O O O O O O Si O Si O O Si O Si Si O O O O O O O Si O Si Si Si O Si O O Si O Si O O O Si Si O O O O O O Si Si O O O O O O Si Si O O O O O Si Si O O O O Si O Si O Si O Hf Hf O Hf Hf Hf O O Hf Hf O O Hf Hf O Hf O O O O O O O Hf O Hf Hf O O O Hf O O O O O O Hf O O Hf O O O Hf O O O Hf O O O Hf O Hf O O O O O O O Hf Hf O Hf Hf O O O O Ra O Ra Ta O Ra O Ra O O Ta O O O Ra Ra O O O", "tags": "0001010101010001011001101010100111000001011010011110001100101100101111101222212122212212112121222111122122112211111112222221122111212121122121111111111111111111111", "positions_angstrom": [[4.192, 7.309, 6.289], [10.113, 2.678, 6.965], [5.676, 0.878, 5.167], [1.524, 5.102, 14.016], [7.445, 2.252, 6.673], [2.11, 7.472, 10.485], [2.158, 2.069, 6.444], [3.008, 6.098, 10.741], [2.629, 6.923, 6.062], [0.058, 4.374, 14.219], [1.363, 6.406, 8.39], [1.946, 4.832, 10.736], [7.486, 5.762, 8.624], [6.693, 7.176, 8.51], [5.198, 10.013, 5.986], [4.769, 2.905, 12.228], [8.448, 8.192, 6.423], [7.555, 5.188, 10.138], [10.093, 7.976, 10.305], [10.499, 6.681, 6.022], [5.989, 3.708, 5.299], [1.869, 2.151, 10.983], [0.569, 8.976, 8.437], [3.377, 1.341, 7.239], [5.509, 2.023, 13.314], [1.363, 6.176, 6.762], [9.43, 1.68, 10.275], [5.959, 2.256, 6.05], [3.318, 6.249, 12.351], [1.162, 3.162, 7.125], [6.44, 9.789, 7.008], [8.436, 2.044, 14.397], [0.963, 7.646, 9.34], [4.375, 1.985, 10.903], [8.837, 1.728, 7.27], [5.156, 6.067, 5.93], [8.263, 9.516, 8.826], [6.666, 4.734, 7.67], [5.213, 7.354, 9.127], [8.784, 2.648, 12.939], [4.788, 8.552, 5.383], [2.937, 10.294, 11.249], [4.333, 6.048, 9.827], [4.737, 2.256, 7.15], [5.546, 4.223, 11.629], [1.644, 3.34, 8.681], [6.424, 5.077, 6.076], [10.334, 10.129, 17.334], [0.606, 1.03, 16.888], [8.649, 1.571, 11.71], [10.309, 3.248, 13.073], [8.926, 6.031, 7.94], [8.643, 1.626, 8.878], [3.774, 10.405, 6.656], [3.017, 1.133, 10.394], [6.996, 4.93, 11.641], [4.245, 7.67, 7.887], [7.83, 5.786, 5.575], [5.292, 8.449, 10.25], [1.404, 4.589, 6.439], [3.915, 5.79, 14.798], [9.781, 9.37, 9.423], [8.938, 6.659, 6.43], [8.978, 0.225, 6.658], [10.179, 3.126, 10.322], [2.813, 1.052, 8.737], [7.877, 3.894, 12.516], [1.283, 3.435, 10.22], [10.186, 0.2, 10.285], [3.074, 5.142, 13.52], [7.074, 6.292, 12.508], [8.029, 9.513, 7.215], [4.474, 2.653, 17.356], [9.577, 1.513, 24.406], [4.329, 9.347, 23.305], [0.83, 7.908, 24.83], [6.078, 1.512, 24.407], [0.827, 3.061, 19.69], [9.577, 6.763, 24.405], [4.286, 9.564, 21.179], [2.579, 8.23, 23.013], [7.827, 9.35, 23.308], [2.579, 6.759, 24.402], [2.422, 1.88, 19.137], [0.825, 5.467, 24.772], [0.828, 4.096, 23.304], [8.01, 3.237, 19.338], [7.823, 5.469, 24.778], [2.633, 0.504, 20.714], [9.986, 7.08, 18.93], [7.829, 2.662, 24.832], [3.37, 8.838, 14.295], [6.078, 2.982, 23.017], [0.79, 9.627, 21.156], [7.829, 7.911, 24.833], [4.328, 7.908, 24.831], [7.827, 4.099, 23.306], [0.726, 8.822, 17.029], [9.539, 5.869, 20.67], [6.113, 0.165, 20.693], [7.76, 6.758, 20.516], [2.578, 2.98, 23.011], [4.326, 2.658, 24.831], [4.297, 8.19, 19.453], [7.823, 0.22, 24.781], [9.566, 0.26, 22.821], [7.361, 6.224, 15.801], [6.144, 8.069, 14.332], [0.831, 2.658, 24.83], [2.574, 0.255, 22.82], [2.573, 5.744, 20.741], [4.288, 6.893, 21.02], [4.532, 1.534, 20.422], [4.158, 3.163, 19.241], [0.824, 1.605, 21.08], [2.51, 7.111, 19.074], [5.756, 9.606, 19.036], [0.829, 9.346, 23.304], [9.577, 8.234, 23.017], [6.073, 0.259, 22.821], [0.825, 0.217, 24.774], [4.328, 4.097, 23.304], [2.575, 5.505, 22.819], [9.724, 4.47, 19.138], [4.386, 8.165, 16.848], [6.078, 6.76, 24.406], [6.072, 5.508, 22.819], [6.041, 5.672, 20.599], [9.698, 1.961, 19.162], [0.848, 6.919, 21.044], [4.329, 0.217, 24.776], [0.862, 4.369, 21.203], [6.079, 8.233, 23.017], [2.621, 9.653, 19.189], [9.566, 5.509, 22.82], [9.327, 1.977, 16.229], [9.524, 0.487, 20.679], [9.578, 2.984, 23.017], [2.578, 1.51, 24.404], [0.916, 8.354, 19.574], [4.328, 5.466, 24.775], [6.104, 4.053, 19.203], [7.915, 9.685, 21.152], [2.428, 4.421, 19.092], [0.985, 6.065, 17.014], [7.573, 1.556, 20.347], [6.013, 3.692, 15.64], [7.97, 6.856, 14.171], [10.005, 9.897, 18.956], [5.585, 9.9, 12.162], [8.903, 10.492, 16.634], [7.636, 7.986, 17.952], [0.01, 3.647, 15.669], [7.925, 4.301, 21.117], [4.503, 7.67, 15.106], [7.958, 2.883, 17.252], [9.496, 5.589, 14.125], [5.576, 6.725, 18.905], [1.099, 9.031, 12.783], [3.228, 0.412, 16.828], [4.233, 4.34, 21.07], [3.524, 3.669, 13.066], [9.025, 8.313, 14.14]]}, "structure_after_r2SCAN": {"cell_angstrom": [10.5, 10.5, 30.0], "elements": "Si O O O O O O Si O Si O O Si O Si Si O O O O O O O Si O Si Si Si O Si O O Si O Si O O O Si Si O O O O O O Si Si O O O O O O Si Si O O O O O Si Si O O O O Si O Si O Si O Hf Hf O Hf Hf Hf O O Hf Hf O O Hf Hf O Hf O O O O O O O Hf O Hf Hf O O O Hf O O O O O O Hf O O Hf O O O Hf O O O Hf O O O Hf O Hf O O O O O O O Hf Hf O Hf Hf O O O O Ra O Ra Ta O Ra O Ra O O Ta O O O Ra Ra O O O", "tags": "0001010101010001011001101010100111000001011010011110001100101100101111101222212122212212112121222111122122112211111112222221122111212121122121111111111111111111111", "positions_angstrom": [[4.192, 7.309, 6.289], [10.113, 2.678, 6.965], [5.676, 0.878, 5.167], [1.72, 5.17, 13.949], [7.445, 2.252, 6.673], [2.145, 7.515, 10.441], [2.158, 2.069, 6.444], [3.033, 6.13, 10.683], [2.629, 6.923, 6.062], [0.239, 4.458, 14.065], [1.363, 6.406, 8.39], [1.948, 4.879, 10.709], [7.486, 5.762, 8.624], [6.693, 7.176, 8.51], [5.198, 10.013, 5.986], [4.879, 2.963, 12.14], [8.448, 8.192, 6.423], [7.675, 5.15, 10.091], [10.114, 7.989, 10.281], [10.499, 6.681, 6.022], [5.989, 3.708, 5.299], [1.895, 2.186, 10.978], [0.572, 8.972, 8.39], [3.377, 1.341, 7.239], [5.657, 2.053, 13.168], [1.363, 6.176, 6.762], [9.484, 1.685, 10.251], [5.959, 2.256, 6.05], [3.421, 6.301, 12.257], [1.162, 3.162, 7.125], [6.44, 9.789, 7.008], [8.678, 2.103, 14.355], [0.978, 7.663, 9.326], [4.407, 2.11, 10.805], [8.837, 1.728, 7.27], [5.156, 6.067, 5.93], [8.263, 9.516, 8.826], [6.666, 4.734, 7.67], [5.213, 7.354, 9.127], [8.957, 2.677, 12.894], [4.788, 8.552, 5.383], [3.053, 10.367, 11.226], [4.334, 6.019, 9.742], [4.737, 2.256, 7.15], [5.671, 4.273, 11.555], [1.644, 3.34, 8.681], [6.424, 5.077, 6.076], [10.786, 10.173, 16.912], [1.046, 1.042, 16.422], [8.75, 1.571, 11.697], [10.483, 3.308, 12.935], [8.926, 6.031, 7.94], [8.643, 1.626, 8.878], [3.774, 10.405, 6.656], [3.07, 1.201, 10.386], [7.136, 4.931, 11.604], [4.245, 7.67, 7.887], [7.83, 5.786, 5.575], [5.284, 8.42, 10.261], [1.404, 4.589, 6.439], [4.128, 5.904, 14.681], [9.802, 9.373, 9.398], [8.938, 6.659, 6.43], [8.978, 0.225, 6.658], [10.195, 3.149, 10.266], [2.813, 1.052, 8.737], [7.996, 3.895, 12.49], [1.298, 3.467, 10.225], [10.243, 0.21, 10.217], [3.26, 5.219, 13.454], [7.234, 6.32, 12.402], [8.029, 9.513, 7.215], [4.807, 2.845, 17.001], [9.981, 1.682, 24.003], [4.733, 9.515, 22.902], [1.234, 8.076, 24.426], [6.482, 1.68, 24.003], [1.206, 3.211, 19.271], [9.981, 6.931, 24.002], [4.696, 9.738, 20.783], [2.983, 8.398, 22.609], [8.231, 9.518, 22.905], [2.982, 6.928, 23.999], [2.818, 2.028, 18.789], [1.229, 5.635, 24.368], [1.232, 4.264, 22.9], [8.369, 3.405, 18.974], [8.227, 5.638, 24.375], [3.025, 0.641, 20.302], [10.392, 7.214, 18.604], [8.233, 2.83, 24.429], [3.699, 8.924, 14.08], [6.482, 3.15, 22.614], [1.22, 9.786, 20.763], [8.233, 8.079, 24.429], [4.731, 8.076, 24.428], [8.23, 4.268, 22.903], [1.124, 8.836, 16.629], [9.94, 6.028, 20.283], [6.505, 0.345, 20.295], [8.169, 6.92, 20.172], [2.982, 3.148, 22.608], [4.73, 2.827, 24.427], [4.707, 8.352, 19.035], [8.227, 0.389, 24.378], [9.97, 0.429, 22.418], [7.737, 6.442, 15.62], [6.431, 8.189, 14.113], [1.234, 2.826, 24.427], [2.977, 0.424, 22.417], [2.985, 5.903, 20.349], [4.688, 7.067, 20.635], [4.951, 1.7, 20.04], [4.543, 3.321, 18.866], [1.126, 1.771, 20.64], [2.93, 7.244, 18.697], [6.135, 9.822, 18.641], [1.232, 9.514, 22.901], [9.981, 8.403, 22.614], [6.477, 0.428, 22.417], [1.229, 0.386, 24.37], [4.732, 4.266, 22.9], [2.978, 5.674, 22.416], [10.094, 4.597, 18.763], [4.728, 8.352, 16.628], [6.482, 6.928, 24.002], [6.476, 5.677, 22.416], [6.443, 5.856, 20.218], [10.097, 2.097, 18.532], [1.274, 7.079, 20.691], [4.732, 0.385, 24.373], [1.259, 4.516, 20.796], [6.483, 8.401, 22.614], [3.025, 9.801, 18.797], [9.97, 5.678, 22.416], [9.652, 2.061, 16.186], [9.915, 0.615, 20.242], [9.982, 3.152, 22.614], [2.982, 1.679, 24.0], [1.342, 8.473, 19.196], [4.732, 5.634, 24.372], [6.48, 4.219, 18.87], [8.32, 9.84, 20.73], [2.801, 4.565, 18.693], [1.401, 6.06, 16.757], [8.046, 1.706, 19.972], [6.39, 3.861, 15.322], [8.234, 7.007, 13.952], [10.482, 10.017, 18.557], [5.737, 10.023, 12.076], [9.301, 10.529, 16.324], [8.093, 8.254, 17.683], [0.19, 3.77, 15.526], [8.321, 4.473, 20.748], [4.811, 7.769, 14.918], [8.135, 2.965, 16.996], [9.711, 5.682, 13.868], [6.014, 6.914, 18.544], [1.288, 9.125, 12.755], [3.676, 0.558, 16.482], [4.611, 4.51, 20.692], [3.682, 3.733, 13.021], [9.296, 8.455, 13.795]]}, "run_times": ["melt and quench of 2 cells with the learned potential PET-MAD, 64 runs (163 atoms): 2,093 to 5,482 s each on 4 vCPUs (AMD EPYC, Intel Xeon).", "r²SCAN relaxation, 128 runs (163 atoms): 359 to 2,235 s each on 16 vCPUs (AMD EPYC, Intel Xeon).", "HSE06 single point, 4 runs (163 atoms): 521 to 1,198 s each on 16 vCPUs (AMD EPYC, Intel Xeon)."]}